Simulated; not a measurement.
{"formula": "NH4ScAs2O7", "space_group": "P2_1/c", "property": "point defect", "of": {"defect": "C on O's site", "site": ["O", "4e", 0.0054, 0.5153, 0.2749]}, "method": {"name": "r²SCAN supercell at one k-point, searched from several starting structures in PBEsol, corrected for its size, and set against HSE06's band edges", "program": "VASP 6.6.1, with our DFT code for the band edges and the permittivity, and pydefect 0.10.1 for the correction", "known_error": "Twenty-four acceptors' levels were 0.26 eV from measured ones on average, and mostly too deep; formation energies were 0.5 eV off for Schottky and Frenkel pairs, nearly all in halides, and a like calculation of neutral oxygen vacancies was 0.8 eV off."}, "notes": ["Charges from +4 to −2 were calculated, in a supercell of 120 atoms whose images lie 9.9 Å apart. There, at one mean-value k-point, away from Γ, VASP relaxed 26 defect structures with PBEsol, and then, with r²SCAN, the best at each charge that the defect held. A relaxation stops, often at its first step in the second functional, once it is predicted to gain under 4 meV more in the first or 8 meV in the second, and that gain is counted. One that runs out of steps may have up to 50 meV left. The size correction (after Kumagai and Oba) uses a static permittivity of 7.8 to 8.7 by axis. Of two sites it is on the one that is lowest at a charge of −2, by 0.57 eV in PBEsol. Its other charges were started only there, and on another site its levels may differ. Of the seven sites that O has, only three were calculated.", "The remaining notes are on the crystal's structure and ground state.", "The gap in r²SCAN is typically 20 to 30% too narrow, by our tests."], "caution": "Some of these results are doubtful; see the notes after them.", "values": {"stable_charges": null, "transition_levels": null, "formation_energy_with_fermi_level_at_valence_band_top_eV": null, "formation_energy_with_fermi_level_in_mid_gap_eV": null}, "structure": {"cell": {"a": 7.826, "b": 10.795, "c": 8.851, "beta": 107.8}, "sites": [["N", "4e", 0.1793, 0.1552, 0.0542], ["H", "4e", 0.1075, 0.1221, 0.1264], ["H", "4e", 0.0989, 0.2122, -0.0314], ["H", "4e", 0.2113, 0.08, -0.0023], ["H", "4e", 0.2967, 0.1964, 0.1214], ["Sc", "4e", 0.238, 0.6055, 0.2591], ["As", "4e", 0.1321, 0.5937, 0.8298], ["As", "4e", 0.4411, 0.6332, 0.6915], ["O", "4e", 0.0054, 0.5153, 0.2749], ["O", "4e", 0.0822, 0.7315, 0.741], ["O", "4e", 0.1467, 0.5964, 0.019], ["O", "4e", 0.306, 0.6121, 0.5075], ["O", "4e", 0.3435, 0.5493, 0.8156], ["O", "4e", 0.3582, 0.0691, 0.776], ["O", "4e", 0.4591, 0.7199, 0.2565]], "relaxed_in": "r²SCAN", "starting_structure": "a measured one from the Crystallography Open Database"}, "ground_state": {"method": "r²SCAN", "program": "our DFT code", "energy_above_hull_meV_per_atom": 20, "magnetic_order": "none"}, "notes_on_the_results": {"notes": ["The perfect crystal gains by a distortion that a defect or a carrier set off in another calculation, so it is probably unstable at 0 K, and these numbers are for the undistorted form.", "The band edges are HSE06's, by our DFT code, 5.9 eV apart. Aligned by the mean electrostatic potential, HSE06's valence-band top lies 0.80 eV below r²SCAN's, and its conduction-band bottom 0.44 eV above r²SCAN's, whose gap is 4.64 eV with the supercell's settings. Unless it is said below, a deep level stays put while those edges move, so its depth changes by that edge's shift.", "The defect's levels aren't settled, since at a charge of +4 and 0 the whole cell rearranged. Started from the same rearrangement, the perfect supercell gains nothing that matters in PBEsol, so the rearrangement is the defect's own, and reaches too far for this cell.", "The study goes on without counting those runs of the defect, so none of the numbers below is settled. That leaves no calculated state at a charge of +4, though one there may be stable. It may lie far lower, so any formation energy below may be far too high, and any charge beyond those that were calculated is a guess. As the Fermi level rises through the gap, the defect's charge goes from +3 to +2, then +1, then 0, then −1, then −2. (+3/+2) lies 0.14 eV above the valence-band top and 5.75 eV below the conduction-band bottom. (+2/+1) lies 1.56 eV above the valence-band top and 4.33 eV below the conduction-band bottom. (+1/0) lies 2.58 eV above the valence-band top and 3.31 eV below the conduction-band bottom. (0/−1) lies 4.51 eV above the valence-band top and 1.39 eV below the conduction-band bottom. (−1/−2) lies 5.16 eV above the valence-band top and 0.73 eV below the conduction-band bottom.", "At a charge of −2, it has 1 O at 1.19 Å and 1 H at 1.73 Å, where O had 1 As at 1.67 Å, 1 H at 1.83 Å and 1 Sc at 2.11 Å (of which 1 Sc is now 3.77 Å away and 1 As is now 2.30 Å away), and lies 2.2 Å off the site, and one O atom has moved 2.4 Å off its site. At a charge of −1, with one unpaired electron and 40% of the atoms' spin on one As, it has 1 O at 1.16 Å and 1 H at 1.90 Å, where O had 1 As at 1.67 Å, 1 H at 1.83 Å and 1 Sc at 2.11 Å (of which 1 Sc is now 3.84 Å away and 1 As is now 2.52 Å away), and lies 2.2 Å off the site, and one O atom has moved 2.4 Å off its site. At a charge of 0, it has 1 O at 1.14 Å, where O had 1 As at 1.67 Å, 1 H at 1.83 Å and 1 Sc at 2.11 Å (of which 1 H is now 2.25 Å away, 1 Sc is now 4.07 Å away and 1 As is now 2.83 Å away), and lies 2.6 Å off the site, and one O atom has moved 2.7 Å off its site. At a charge of +1, with one unpaired electron and 67% of the atoms' spin on two O, one C and two As, it has 1 O at 1.18 Å, where O had 1 As at 1.67 Å, 1 H at 1.83 Å and 1 Sc at 2.11 Å (of which 1 H is now 3.22 Å away, 1 Sc is now 4.68 Å away and 1 As is now 2.18 Å away), and lies 2.5 Å off the site, and one O atom has moved 1.4 Å off its site. At a charge of +2, it has 1 O at 1.14 Å, where O had 1 As at 1.67 Å, 1 H at 1.83 Å and 1 Sc at 2.11 Å (of which 1 H is now 2.76 Å away, 1 Sc is now 4.21 Å away and 1 As is now 3.03 Å away), and lies 2.3 Å off the site, and 3 H atoms have moved 1.4 to 1.5 Å away from the defect's site.", "Formation energy, not settled: 3.63 eV with the Fermi level in mid-gap (−0.66 eV at the valence-band top and 1.52 eV at the conduction-band bottom), with chemical potentials, counted from the elements at 0 K, of −0.53 eV for C and −1.98 eV for O, in equilibrium with solid As₂O₃ from the Materials Project, solid H₂O from the Materials Project, solid Sc(OH)₃ from the Materials Project, solid ScAsO₄·H₂O (structure by analogy) and solid NH₄HCO₃ from the Materials Project. By these energies the crystal can't form from H₂, N₂ and O₂ at 1000 K and 1 bar (−0.71 eV for H, −1.03 eV for N and −1.10 eV for O), so, of the growths that its competing phases allow, the one that needs the least of those gases is taken, whether or not it is the best. Where the energy is below zero, the defect would form until it had moved the Fermi level. These energies put the crystal 19 meV per atom above its competing phases of other formulas, which is within the functional's error, so it is taken as level with them, which narrows the chemical potentials' range or fixes them.", "At a charge of +1 the defect can capture an electron from the conduction-band bottom, which frees 3.31 eV. Its luminescence isn't settled, since its levels aren't, so these numbers are only for information. The atoms then rearrange, by 10.4 amu^½ Å in mass-weighted distance, and give 0.79 eV to phonons, so the emission peaks at 2.52 eV. Of that relaxation, 0.35 eV is the correction for the cell's size, mostly for the ions' polarisation beyond it. The motion and its forces are only those within the cell. An atom moves by 1.5 Å or more, so that distance is too long if a like site lies nearer. By the forces that set off that motion, the phonons' mean energy is 100 meV, and so the Huang–Rhys factor is 7.9. That makes the band 0.66 eV wide at half its height in the cold, and 0.68 eV at 300 K. The two states' parabolas cross 2.0 eV up, which is the classical barrier to capture without light. Any error in HSE06's gap passes into these energies.", "At a charge of +4, +3, +2 and 0 at least one starting structure didn't settle, or rearranged the whole cell, and is left out. It didn't settle on every site, so a lower one may have been missed. That near the valence-band top, and at so high a charge, (+3/+2) may not lie in the gap at all, given the error of the correction for the cell's size.", "These further numbers aren't settled. States at a charge of +4 and 0 aren't counted, since the whole cell rearranged. If they are counted, then by r²SCAN's own states, at +4, +3, +2, +1, 0, −1 and −2, (+4/+2) lies 1.51 eV above the valence-band top, and the uncounted state at a charge of 0 misses being stable by 0.09 eV.", "At a charge of −2, −1, 0, +1 and +2 it has moved so far that it is really an interstitial beside a vacancy. Only the nearest neighbours are listed, so longer bonds may be left out.", "The remaining notes are on the crystal's structure and ground state.", "Learned potentials relaxed some other structures of this formula and put them higher, and DFT didn't calculate them, so one may still be lower."]}, "run_times": {"this_property": ["Our DFT code, r²SCAN single point, 2 runs (60 atoms): 6 s (16 k-points) and 25 s (60 k-points) on 16 vCPUs.", "Our DFT code, HSE06 single point (60 atoms, 8 k-points): 3.4 min on 32 vCPUs (Intel Xeon).", "Our DFT code, r²SCAN single point with band energies (60 atoms, 36 k-points, bands at 4 k-points): 23 s on 16 vCPUs (Intel Xeon).", "Our DFT code, r²SCAN DFPT Γ-point phonons, permittivity and Born charges with their ground state (60 atoms, 16 k-points, further k-points of its own for the field's response): 6.0 min on 16 vCPUs (Intel Xeon).", "pydefect, finite-size charge corrections, 33 runs: 2 to 8 s each on 4 vCPUs, summing to 1.8 min.", "Its runs, timed or not, include those on the perfect crystal, and any on an element, but not those behind its hull of competing phases."]}}